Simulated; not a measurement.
{"formula": "Sr2FeSbO6", "space_group": "I4/m", "property": "dielectric response", "method": {"name": "r²SCAN+U (U = 2.5 eV on Fe) finite displacements for the vibrations and the Born charges, by forces and Berry phases, and HSE06 perturbation theory for the electronic permittivity, at 0 K, in its magnetic order", "program": "dft", "known_error": "In our tests of this method on magnetic insulators in which HSE06 gave a value, most of them with a U, the electronic permittivity was typically 5% from the measured one (12 crystals, whose mean errors reached 10%), and the static one typically 7% (15, many measured at room temperature, whose mean errors reached 21%)."}, "notes": ["Perturbation theory here doesn't take r²SCAN with spin, so the electronic permittivity is HSE06's, on the same structure.", "The indices and the reflectance, at normal incidence, hold well below the gap and above the vibrations, and the polarisability is by Clausius and Mossotti's relation. A single permittivity is a mean over directions, and the single index and the reflectance follow from the mean electronic permittivity. The principal indices are listed lowest first, and the birefringence is their spread.", "Tensors have x along a and y in the plane of a and b, and a Born tensor is that of the atom at its site's listed position, with a row for each direction of the field. An element's sites are numbered in the structure's order.", "The listed frequencies are harmonic, at Γ and transverse, with each degenerate set given once, and a negative one is imaginary. Stability away from Γ wasn't calculated.", "The values leave out spin–orbit coupling.", "The remaining notes are on the crystal's structure and ground state.", "In our tests on oxides, the gap in r²SCAN with a U missed measured ones by 0.5 eV on average, and was about as often too wide as too narrow.", "r²SCAN+U can choose the wrong magnetic order, or give one to a crystal that really has none."], "caution": "Some of these results are doubtful; see the notes after them.", "structure": {"cell": {"a": 5.582, "c": 8.003}, "sites": [["Sr", "4d", 0, 0.5, 0.25], ["Fe", "2a", 0, 0, 0], ["Sb", "2b", 0, 0, 0.5], ["O", "4e", 0, 0, 0.2524], ["O", "8h", 0.2152, 0.2891, 0]], "relaxed_in": "r²SCAN+U (U = 2.5 eV on Fe)", "starting_structure": "a calculated one from the Open Quantum Materials Database"}, "values": {"static_permittivity": 21.6, "electronic_permittivity": 4.26, "ionic_permittivity": 17.3, "refractive_index": 2.06, "principal_refractive_indices": [2.057, 2.057, 2.078], "birefringence": 0.021, "reflectance_below_the_gap": 0.121, "electronic_polarisability_Å3_per_formula_unit": 15.5, "static_permittivity_tensor": [[22.3, 0, 0], [0, 22.3, 0], [0, 0, 20.1]], "electronic_permittivity_tensor": [[4.23, 0, 0], [0, 4.23, 0], [0, 0, 4.32]], "born_charges_e": [{"site": "Sr", "mean": 2.52, "tensor": [[2.47, 0, 0], [0, 2.47, 0], [0, 0, 2.61]]}, {"site": "Fe", "mean": 4.28, "tensor": [[4.27, 0.25, 0], [-0.25, 4.27, 0], [0, 0, 4.28]]}, {"site": "Sb", "mean": 5.33, "tensor": [[5.33, -0.36, 0], [0.36, 5.33, 0], [0, 0, 5.31]]}, {"site": "O1", "mean": -2.43, "tensor": [[-1.84, 0.02, 0], [-0.02, -1.84, 0], [0, 0, -3.63]]}, {"site": "O2", "mean": -2.44, "tensor": [[-2.69, -0.85, 0], [-0.89, -2.75, 0], [0, 0, -1.89]]}], "infrared_active_frequencies_cm-1": [142, 164, 249, 255, 263, 334, 337, 625, 627], "permittivity_that_each_adds": [5.02, 1.41, 4.33, 3.09, 1.26, 0.41, 0.68, 0.37, 0.76], "other_optical_frequencies_cm-1": [-17, 141, 148, 177, 279, 399, 407, 518, 525, 764], "highest_polar_longitudinal_frequency_cm-1": 751}, "ground_state": {"method": "r²SCAN+U", "program": "dft", "energy_above_hull_meV_per_atom": 0, "magnetic_order": "antiferromagnetic"}, "notes_on_the_results": {"notes": ["Of the 17.3 that the ions add to the mean permittivity, 5.02 comes from the vibration at 142 cm⁻¹ (kinetic energy 60% Sr, 21% O and 15% Sb), 4.33 from that at 249 cm⁻¹ (57% O and 38% Fe) and 3.09 from that at 255 cm⁻¹ (59% Fe and 41% O).", "The lowest optical vibration's kinetic energy is 95% O, and the highest one's 100% O.", "The lowest frequency is too near zero to tell whether the crystal would distort, since for such a vibration a real one under 31 cm⁻¹ can't be told from an imaginary one.", "By site, the lowest vibration's kinetic energy is 53% O1 and 43% O2.", "The structure's symmetry forbids piezoelectricity.", "For comparison, the crystal was relaxed again and calculated wholly in PBEsol, with a U of 3.5 eV on Fe. Its volume there is 0.5% smaller. Its gap on the k-mesh is then 1.77 eV. That gives a mean electronic permittivity of 5.32 and no firm static one, with the lowest vibration at 35i cm⁻¹. That relaxation, and any run in PBEsol with phonons or Berry phases, count in this record's times, but not in its values."]}, "run_times": {"this_property": ["r²SCAN+U finite-difference Γ-point phonons with their ground state (20 atoms, 64 k-points, spin-polarised): 2.7 min on 16 vCPUs (AMD EPYC).", "r²SCAN+U single point with Berry-phase polarisation, 14 runs (20 atoms, 144 k-points, spin-polarised): 10 to 38 s each on 16 vCPUs (AMD EPYC), summing to 6.1 min.", "HSE06 single point (20 atoms, 36 k-points, spin-polarised): 27 s on 16 vCPUs (AMD EPYC).", "HSE06 DFPT permittivity and Born charges with their ground state (20 atoms, 36 k-points, further k-points of its own for the field's response, spin-polarised): 2.5 min on 32 vCPUs (AMD EPYC).", "PBEsol+U single point, 2 runs (20 atoms, spin-polarised): 10 s (36 k-points) and 26 s (150 k-points) on 4 vCPUs (AMD EPYC).", "PBEsol+U relaxation (20 atoms, 36 k-points, spin-polarised, 5 steps): 9 s on 16 vCPUs (AMD EPYC).", "PBEsol+U single point with band energies, 2 runs (20 atoms, 150 k-points, spin-polarised): 10 s (bands at 19 k-points) and 16 s (bands at 55 k-points) on 16 vCPUs (AMD EPYC).", "PBEsol+U DFPT Γ-point phonons, permittivity and Born charges with their ground state (20 atoms, 64 k-points, further k-points of its own for the field's response, spin-polarised): 68 s on 16 vCPUs (AMD EPYC).", "Together these used 4.3 vCPU-hours."]}}